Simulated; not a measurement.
{"property": "core-level binding energies and their shifts (XPS)", "surface": "bare NiSi(010), in the setting Pnma, whose b is the shortest axis", "species": "SiH2I2 (diiodosilane), after a reaction on the surface. It is split into SiH2 (bonded to the surface's Ni and Si), I (bonded to the surface's Ni) and I (bonded to the surface's Si). Within the adsorbate 2 I–Si bonds opened.", "structure_from": "r²SCAN+rVV10 in our DFT code relaxed it, after a search with a learned potential. That search was for the whole adsorbate and met this product on the way, so other products may lie lower, and the barrier to it wasn't calculated. In that functional it lies at -3.16 eV from the clean slab and the free adsorbate.", "series": ["Core levels of the products of the adsorption of the disubstituted silanes, SiH2X2, on bare NiSi(010), in the setting Pnma, whose b is the shortest axis, changing the group X", "Core levels of the products of the adsorption of SiH2I2 on bare silicides and aluminides, changing the compound"], "slab": "The slab was cut from the bulk crystal, with 5 atomic layers. The lowest 2 are held at the bulk's places. Here its cell has 40 Ni, 41 Si, 2 H and 2 I in all, on 1.13 nm², which makes 0.89 of the added species per nm². This five-layer slab takes a (1×2) distortion of up to 0.5 Å, which is calculated and not a measured one, and an adsorbate can change it. The clean face is metastable, as a rearranged form of a slab of 80 atoms lies about 0.1 eV lower in r²SCAN+rVV10.", "definition": "A binding energy is the energy that takes one electron out of that atom's core shell, with the other electrons relaxed and the nuclei held, as in the main line of an X-ray photoelectron spectrum (XPS). It counts from the Fermi level. For a shift from a gas, the clean face's work function is added. A shift is this line less the other, so that a positive one is a higher binding energy. Its initial-state part is the change in the depth of the shell's Kohn–Sham level without a hole, and its final-state part is the rest, which is negative where the hole is better screened. Satellites, multiplets and vibrations are left out.", "method": "Plane-wave PAW DFT in VASP 6.6.1, in r²SCAN, RPBE and PBEsol, all on that one structure, with a cutoff of 450 eV, real-space projectors, Gaussian smearing of 0.15 eV, a shifted 3×3 mesh, and the Coulomb kernel cut off across the vacuum. The PAW files are Ni, Si_GW, H and I. Each energy is the difference of two self-consistent total energies, with and without the hole (ΔSCF). The hole is spherical and has no spin, and the rest of the core is frozen. The runs have no spin. The electron goes to the Fermi level. Our own classical correction, for a charge and its mirror image with the calculated dipole, takes out the repulsion of the hole's periodic images. Charges are Bader's, from critic2, and count the hole's own. They're only a rough guide to a shift, since a hole makes its atom's basin swell, and the border between two atoms of one element moves easily. So a species' gain of Bader electrons overstates what the hole draws from the slab, most of all where its atom is bonded to the surface. A bond here is a distance within about 0.4 Å of the sum of two covalent radii. For H that is 0.3 Å, so a line's fragment may be named without an H that bridges to the surface.", "scale": "The calculation gives only differences, so each functional is made to match one measured line of each element, which no shift depends on: Si 2p3/2 at 107.1 eV in SiH4 gas (our estimate from the 107.3 eV that Ozaki et al., 2016 give for Si 2p, which we take for the doublet's centre); I 3d5/2 at 627.56 eV in HI gas (as given by Beach, 1985); Ni 2p3/2 at 852.8 eV from the Fermi level in NiAl (as given by Hsu et al., 1988).", "known_errors": "Our lab check was on faces of metals, clean and with atoms or small molecules. r²SCAN missed 19 measured shifts of the substrate's own top atoms by 0.07 eV on average, or 20% of their mean size (RPBE by 0.06 eV and PBEsol by 0.06 eV), and by 0.1 at most, and had the right sign in 15 of the 15 of 0.2 eV or more. It missed 34 binding energies by 0.20 eV on average, or 0.05% (RPBE by 0.26 eV and PBEsol by 0.27 eV), and by 0.7 at most. In a change of those from one species or surface to another it missed by 0.29 eV, or 23% of the changes' mean size. That met our own marks. It had no case like this one, with such a species on this sort of substrate, so these values' errors may be larger. The scale of Ni is set in a metallic crystal, and carries over to other materials less well. On such scales r²SCAN's binding energies of gases were off from measurements by -0.1 to +0.1 eV for Sn, -1.2 to -0.3 eV for Ti, -1.1 to -0.3 eV for Cr, +0.3 to +0.4 eV for Fe and +0.2 to +0.9 eV for Co (at most 0.3%), and no other element was tested. A distance between such a line and another element's has that error too, and shifts between like compounds should be surer. On the molecules by which we chose the PAW files, r²SCAN's shifts differed on average from those of all-electron PySCF, whose whole core relaxes, by 0.18 eV for Si (7%; 6 molecules; 0.11 eV in the final-state part alone), 0.05 eV for I (1%; 3 molecules; 0.32 eV in the final-state part alone) and 0.08 eV for Ni (8%; 3 molecules; 0.23 eV in the final-state part alone). In tests on Al, Cu or Ru, a line moved by 0.02 eV on average and 0.07 at most with the holes twice as far apart, at the same coverage (6 holes, in PBEsol); by 0.01 eV on average and 0.02 at most with a finer k-mesh (6 holes, in PBEsol); by 0.04 eV on average and 0.14 at most with a cutoff of 600 eV and exact projectors (6 holes, in r²SCAN). At the top of a tall species the holes' distance moved one by 0.11 eV. No thicker slab of a metal was tested. No shift of a surface species from a free molecule was checked against measurements, and such a one also has the error of the face's vacuum level. The lines are for this coverage, and include the field of the species in the other cells. In three PBEsol tests outside metals, a quarter of the coverage moved a line by 0.14 to 0.37 eV, or 14 to 27% of the species' change to the vacuum level. A line also depends on its structure: bonds 0.02 Å shorter moved one molecule's Hf 4f by 0.22 eV.", "not_calculated": "The lines of 1 further sort of atom in or beside the species.", "substrate": {"about": "Its own lines are of a hole in a supercell of 96 atoms of the bulk crystal, at the slab's calculated lattice. The scales' crystals have lattices of their own, so even a pure metal's line can differ a little from the one that sets its scale.", "binding_energy_eV": {"Ni 2p3/2": {"r²SCAN": 853.74, "RPBE": 853.68, "PBEsol": 853.66}, "Si 2p3/2": {"r²SCAN": 99.57, "RPBE": 99.68, "PBEsol": 99.77}}, "clean_face's_work_function_eV": {"r²SCAN": 4.72, "RPBE": 4.54, "PBEsol": 4.73}, "work_function_with_the_species_in_r²SCAN_eV": 4.82}, "lines": [{"line": "Si 2p3/2", "atom": "Si1", "which_is": "Si in SiH2, bonded to 2 H, and to 2 Si of the surface", "atoms_like_it_with_itself": 1, "bond_lengths_ang": {"H": [1.49, 1.58], "surface Si": [2.38, 2.39]}, "height_over_the_clean_face's_outermost_heavy_atom_ang": 1.6, "binding_energy_eV": {"r²SCAN": 99.58, "RPBE": 99.63, "PBEsol": 99.69}, "shifts": [{"from": "the substrate's own line", "eV": {"r²SCAN": 0.01, "RPBE": -0.04, "PBEsol": -0.08}, "initial-state_part_in_r²SCAN_eV": -0.22, "final-state_part_in_r²SCAN_eV": 0.23}, {"from": "free SiH2I2's Si bonded to 2 H and 2 I", "eV": {"r²SCAN": -3.72, "RPBE": -3.67, "PBEsol": -3.55}, "initial-state_part_in_r²SCAN_eV": -0.91, "final-state_part_in_r²SCAN_eV": -2.81}], "in_r²SCAN": {"bader_charge_without_and_with_the_hole_e": [1.17, 0.0], "species'_gain_of_bader_electrons_with_the_hole": 1.51, "correction_for_the_hole's_images_already_included_eV": 0.0}}, {"line": "I 3d5/2", "atom": "I2", "which_is": "I, bonded to 2 Ni of the surface", "atoms_like_it_with_itself": 1, "bond_lengths_ang": {"surface Ni": [2.61, 2.72]}, "height_over_the_clean_face's_outermost_heavy_atom_ang": 2.1, "binding_energy_eV": {"r²SCAN": 619.25, "RPBE": 619.33, "PBEsol": 619.35}, "shifts": [{"from": "free SiH2I2's I bonded to Si", "eV": {"r²SCAN": -2.67, "RPBE": -2.72, "PBEsol": -2.57}, "initial-state_part_in_r²SCAN_eV": 0.4, "final-state_part_in_r²SCAN_eV": -3.07}], "in_r²SCAN": {"bader_charge_without_and_with_the_hole_e": [-0.29, 0.04], "species'_gain_of_bader_electrons_with_the_hole": 0.73, "correction_for_the_hole's_images_already_included_eV": -0.01}}, {"line": "I 3d5/2", "atom": "I3", "which_is": "I, bonded to Si of the surface", "atoms_like_it_with_itself": 1, "bond_lengths_ang": {"surface Si": [2.55]}, "height_over_the_clean_face's_outermost_heavy_atom_ang": 2.3, "binding_energy_eV": {"r²SCAN": 619.23, "RPBE": 619.28, "PBEsol": 619.28}, "shifts": [{"from": "free SiH2I2's I bonded to Si", "eV": {"r²SCAN": -2.69, "RPBE": -2.77, "PBEsol": -2.64}, "initial-state_part_in_r²SCAN_eV": -0.04, "final-state_part_in_r²SCAN_eV": -2.65}], "in_r²SCAN": {"bader_charge_without_and_with_the_hole_e": [-0.49, 0.01], "species'_gain_of_bader_electrons_with_the_hole": 0.64, "correction_for_the_hole's_images_already_included_eV": -0.01}}, {"line": "Ni 2p3/2", "atom": "Ni4", "which_is": "surface Ni bonded to 4 Si, and to I of the species", "atoms_like_it_with_itself": 1, "bond_lengths_ang": {"Si": [2.22, 2.29, 2.3, 2.38], "species I": [2.61]}, "height_over_the_clean_face's_outermost_heavy_atom_ang": 0.1, "binding_energy_eV": {"r²SCAN": 852.91, "RPBE": 852.87, "PBEsol": 852.86}, "shifts": [{"from": "the substrate's own line", "eV": {"r²SCAN": -0.83, "RPBE": -0.8, "PBEsol": -0.8}, "initial-state_part_in_r²SCAN_eV": -0.8, "final-state_part_in_r²SCAN_eV": -0.03}], "in_r²SCAN": {"bader_charge_without_and_with_the_hole_e": [-0.41, -0.05], "correction_for_the_hole's_images_already_included_eV": 0.0}}, {"line": "Si 2p3/2", "atom": "Si5", "which_is": "surface Si bonded to 4 Ni and Si, and to I of the species", "atoms_like_it_with_itself": 1, "bond_lengths_ang": {"Ni": [2.26, 2.34, 2.39, 2.4], "Si": [2.48], "species I": [2.55]}, "height_over_the_clean_face's_outermost_heavy_atom_ang": 0.1, "binding_energy_eV": {"r²SCAN": 99.67, "RPBE": 99.74, "PBEsol": 99.85}, "shifts": [{"from": "the substrate's own line", "eV": {"r²SCAN": 0.1, "RPBE": 0.06, "PBEsol": 0.09}, "initial-state_part_in_r²SCAN_eV": 0.12, "final-state_part_in_r²SCAN_eV": -0.02}], "in_r²SCAN": {"bader_charge_without_and_with_the_hole_e": [0.64, -0.24], "correction_for_the_hole's_images_already_included_eV": 0.0}}, {"line": "Ni 2p3/2", "atom": "Ni6", "which_is": "surface Ni bonded to H and 4 Si", "atoms_like_it_with_itself": 1, "bond_lengths_ang": {"H": [1.73], "Si": [2.26, 2.27, 2.29, 2.37]}, "height_over_the_clean_face's_outermost_heavy_atom_ang": 0.1, "binding_energy_eV": {"r²SCAN": 852.99, "RPBE": 852.95, "PBEsol": 852.95}, "shifts": [{"from": "the substrate's own line", "eV": {"r²SCAN": -0.75, "RPBE": -0.73, "PBEsol": -0.72}, "initial-state_part_in_r²SCAN_eV": -0.72, "final-state_part_in_r²SCAN_eV": -0.03}], "in_r²SCAN": {"bader_charge_without_and_with_the_hole_e": [-0.36, 0.01], "correction_for_the_hole's_images_already_included_eV": 0.0}}, {"line": "Ni 2p3/2", "atom": "Ni7", "which_is": "surface Ni bonded to 5 Si, and to I of the species", "atoms_like_it_with_itself": 1, "bond_lengths_ang": {"Si": [2.31, 2.37, 2.38, 2.44, 2.71], "species I": [2.72]}, "height_over_the_clean_face's_outermost_heavy_atom_ang": 0.0, "binding_energy_eV": {"r²SCAN": 852.67, "RPBE": 852.66, "PBEsol": 852.66}, "shifts": [{"from": "the substrate's own line", "eV": {"r²SCAN": -1.07, "RPBE": -1.02, "PBEsol": -1.0}, "initial-state_part_in_r²SCAN_eV": -0.79, "final-state_part_in_r²SCAN_eV": -0.28}], "in_r²SCAN": {"bader_charge_without_and_with_the_hole_e": [-0.17, 0.15], "correction_for_the_hole's_images_already_included_eV": 0.0}}], "agreement_of_the_functionals": {"shifts_whose_sign_they_agree_on": 6, "shifts_whose_sign_they_disagree_on": 0, "other_shifts_within_0.1_eV_of_zero_in_one_or_more": 2, "their_mean_span": "0.09 eV, or 6% of the shifts' mean size"}, "clean_face's_top_atoms'_binding_energies_in_r²SCAN_eV": ["Si bonded to 4 Ni and Si, 0.0 Å deep: 98.99", "Ni bonded to 4 Si, 0.0 Å deep: 852.90", "Si bonded to 5 Ni, 0.0 Å deep: 99.49", "Ni bonded to 5 Si, 0.1 Å deep: 852.82", "Ni bonded to 6 Si, 1.4 Å deep: 853.49", "Si bonded to 6 Ni and Si, 1.7 Å deep: 99.35", "Ni bonded to 6 Si, 2.0 Å deep: 853.55"], "structure": {"about": "In Å, with z along the outward normal. The atoms with lines are numbered, and the rest of the species and the slab's nearest atoms follow.", "cell_ang": [[10.179, 0.0, 0.0], [0.0, 11.095, 0.0], [0.0, 0.0, 20.0]], "atoms": ["Si1 0.00 0.00 0.00", "I2 -2.61 -2.80 0.55", "I3 3.79 -0.44 0.73", "Ni4 -1.08 -3.43 -1.48", "Si5 3.24 0.63 -1.52", "Ni6 1.43 1.99 -1.51", "Ni7 -3.54 -4.20 -1.59", "H -0.23 -0.14 1.47", "H 1.03 1.20 -0.01", "Si -0.11 -4.37 -3.24", "Si 2.44 3.10 -3.21", "Si -2.48 -2.59 -3.08", "Si -0.05 1.30 -3.11", "Si 0.57 -1.82 -1.42", "Si -5.14 -4.39 -3.25", "Ni 4.09 2.81 -1.72", "Si -1.73 -5.71 -1.66", "Si 0.83 4.27 -1.58", "Si -4.40 -1.98 -1.65", "Ni 4.17 -0.93 -3.07", "Si -1.78 0.66 -1.46", "Ni 1.62 -0.30 -3.03", "Si 5.12 1.25 -3.02", "Ni -3.44 -5.83 -3.48", "Ni -1.02 2.94 -1.70", "Ni 1.49 -4.02 -1.69", "Si -4.33 -6.79 -1.60", "Ni -6.16 -3.33 -1.63", "Ni -0.91 -0.93 -3.11", "Ni -3.57 -3.66 -4.87", "Si 3.22 0.22 -4.82", "Ni 1.54 1.73 -4.85", "Ni -1.00 -2.98 -4.87"]}, "run_times": ["the ground state of a slab in VASP, in PBEsol and then RPBE and then r²SCAN (85 atoms): 1,751 s on 16 vCPUs (AMD EPYC).", "a core hole of a slab in VASP, in PBEsol and then RPBE and then r²SCAN, 7 runs (85 atoms): 1,435 to 3,018 s each on 16 vCPUs (AMD EPYC)."]}